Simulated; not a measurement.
{"property": "how strain changes a hop's barrier", "host": "α-Al2O3", "formula": "Al2O3", "defect": "an interstitial Mn", "symbol": "Mn_i", "method": "Plane-wave PAW DFT, in a supercell of 190 sites with one k-point away from Γ, Gaussian smearing of 0.01 eV and no symmetry, at 0 K and without vibrations, dispersion or spin–orbit coupling. The starts are the lowest form and the highest saddle of the lowest path for long-range travel that a search with elastic bands had found in r²SCAN, without strain and with an older build. r²SCAN relaxed the atoms to 0.005 eV/Å without strain, and to 0.01 at each strain of the series. The saddle, to twice those forces, came from a minimum-mode search that tested its curvature and order once but not its ends, and was mostly followed by relaxations across that mode and our own Newton steps along it. HSE06 and PBEsol each moved the atoms again, without strain. Each method has its own lattice and elastic constants, and its cutoff's middle is 570 eV in r²SCAN, 510 eV in HSE06 and 510 eV in PBEsol. Each relaxed cell was searched for lower electronic states, with an open shell's net spin held. A strained one starts from the unstrained structure and magnetic order, so another form may come lower under strain. Dipoles come from the stress less the perfect supercell's, averaged over the defect's own symmetry. Charged formation energies have Kumagai and Oba's correction, with r²SCAN's static permittivity and its slope in the strain. Their dipoles take the band edge's own slope, in place of the program's estimated offset. A barrier is a plain difference of energies.", "known_error": "This kind missed its check against measurements. The main methods missed five measured migration volumes, all small, by 93% of their mean size on average. Only one was in a host with a gap, germanium, where r²SCAN has the right sign but over twice the size. No saddle's anisotropy was checked. A migration volume can depend on the supercell's size, mostly in oxides and Ge. In r²SCAN a larger supercell changed 13 of 77 migration volumes by over 10% and 0.5 Å³, with a median of 19% among those. Ten of them were among the 32 in oxides, and two among the five in Ge.", "definitions": "Strain and stress are positive in tension. The conventional cell's a lies along x and its b in the plane of x and y, and tensors are listed as xx, yy, zz, yz, xz and xy. The elastic dipole is minus the formation energy's slope in the strain, with the atoms' chemical potentials fixed. The relaxation volume is that energy's slope in the pressure, where 1 Å³ is 6.24 meV/GPa. It's the crystal's change of volume at a fixed number of sites. An atom's listed neighbours are only its nearest, and may leave out bonds that are over about a tenth longer. A charged defect's values depend on where its electrons go, and have the Fermi level tied to the valence band's top unless they name the conduction band. Where a strain splits either edge, dipoles and slopes take its mean. The barrier is the saddle's energy over the lowest form's, which needn't lie beside it, and leaves out the defect's formation. The migration dipole is the saddle's less the mean over the lowest form's orientations, and a positive migration volume means that pressure raises the barrier. Under biaxial strain the crystal is a film on the named plane with a free face, and under uniaxial stress a bar along the named direction with free sides, both by linear elasticity. Slopes are for the printed orientation under each equivalent plane or direction. The series takes at each sign the one that lowers the energy most, as if the defect could turn, and does so for the form and the saddle separately, so it gives the easiest copy of this hop, which needn't be enough for long-range travel. The barrier's slopes hold only while a strain splits the lowest form's orientations by less than kT.", "notes": ["By the search, a change of spin on the way could lower the barrier.", "Another saddle on the path lay within 0.15 eV of this one, and could become the highest under strain.", "This charge needn't be the stable one at a given Fermi level.", "The series changes the barrier by more than the margin at which the search met another path's top. No such rival was strained, so at the larger strains this needn't be the barrier to travel.", "Without strain, one such path runs only within one plane, or any equivalent one, and the search found none as low that spreads further.", "All the methods share a supercell and k-point that needn't have the host's symmetry. Where an unpaired electron has nearly equal orbitals to choose from, that can pick one or turn the dipole.", "In r²SCAN the search for lower electronic states lowered the lowest form by 0.03 eV, and the values are for that lower state.", "In r²SCAN the search for lower electronic states lowered the saddle by 1.30 eV, and the values are for that lower state."], "host_crystal": {"space_group": "R-3c", "a_b_c_Å": {"r²SCAN": [4.759, 4.759, 12.996], "HSE06": [4.753, 4.753, 12.98], "PBEsol": [4.774, 4.774, 13.014]}, "volume_per_atom_Å3": {"r²SCAN": 8.5, "HSE06": 8.46, "PBEsol": 8.56}, "bulk_modulus_GPa": {"r²SCAN": 255, "HSE06": 258, "PBEsol": 242}, "elastic_constants_in_r²SCAN_GPa": {"C11": 499, "C12": 162, "C13": 119, "C14": 22, "C24": -22, "C33": 503, "C44": 150, "C56": 22, "C66": 168}, "band_gap_eV": {"r²SCAN": 7.15, "HSE06": 8.17, "PBEsol": 6.04}, "gap_under_pressure_meV_per_GPa": {"r²SCAN": 49.6, "HSE06": 51.3, "PBEsol": 49.4}}, "lowest_form": {"charge": 1, "net_spin_μB": 0, "structure_in_r²SCAN": {"point_group_within_0.1_Å": "-3", "in_words": "One Mn lies between the sites, with 6 O at 2.04 Å, 2 Al at 2.18 Å and 6 Al at 2.81 Å.", "nearest_atoms_Å": ["Mn 0.00 0.00 0.00", "O 1.71 0.09 1.10", "O -1.71 -0.09 -1.10", "O -0.78 -1.52 1.10", "O -0.93 1.43 1.10", "O 0.93 -1.43 -1.10", "O 0.78 1.52 -1.10", "Al 0.00 0.00 2.18", "Al 0.00 0.00 -2.18", "Al -2.42 1.41 -0.24", "Al -2.43 -1.39 0.24", "Al 0.01 2.80 0.24", "Al -0.01 -2.80 -0.24", "Al 2.43 1.39 -0.24", "Al 2.42 -1.41 0.24"]}, "Bader_charges_and_volumes_in_r²SCAN": "Mn +0.60 e and 8.8 Å³; the perfect host's Al +2.60 e and 3.1 Å³; the perfect host's O -1.73 e and 12.1 Å³", "elastic_dipole_eV": {"r²SCAN": [11.6, 11.6, 24.9, 0.0, 0.0, 0.0], "HSE06": [10.1, 10.1, 24.0, 0.0, 0.0, 0.0], "PBEsol": [9.7, 9.7, 22.7, 0.0, 0.0, 0.0]}, "relaxation_volume_Å3": {"r²SCAN": 10.2, "HSE06": 9.4, "PBEsol": 9.5}, "relaxation_volume_with_the_Fermi_level_at_the_conduction_band_Å3": {"r²SCAN": 18.2, "HSE06": 17.6, "PBEsol": 17.4}}, "saddle": {"charge": 1, "net_spin_μB": 4, "structure_in_r²SCAN": {"point_group_within_0.04_Å": "1", "in_words": "One Mn lies between the sites, with 2 O at 1.80 to 1.86 Å, 1 O at 2.16 Å and 4 Al at 2.33 to 2.57 Å. One O has 1 Mn at 1.80 Å and 3 Al at 1.85 to 1.94 Å, and lies 0.52 Å from a site of O, which in the perfect crystal has 4 neighbours at a mean 1.91 Å. One Al lies between the sites, with 3 O at 1.73 to 1.83 Å and 1 Mn at 2.33 Å. A site of Al, which in the perfect crystal has 6 neighbours at a mean 1.91 Å, is empty, with 5 O at 1.97 to 2.08 Å and 1 O at 2.42 Å from its middle. The host's other largest moves are O by 0.39 Å. The largest moments, in μB, are 3.42 on Mn and 0.12 on O.", "nearest_atoms_Å": ["Al -0.81 -0.27 1.33", "O 0.93 -0.39 -1.46", "Mn 0.64 0.80 -0.13", "O -2.53 -0.20 1.12", "O 0.23 -1.67 1.16", "O -0.05 1.38 1.49", "Al 1.65 -1.62 -0.28", "Al -0.77 -0.18 -2.33", "Al 1.75 1.22 -2.15", "O -1.51 -1.45 -1.16", "O -1.45 1.23 -1.16", "O 0.84 2.74 -1.06", "Al -0.90 2.74 -0.29", "Al 1.71 1.28 2.15"]}, "Bader_charges_and_volumes_in_r²SCAN": "Mn +0.65 e and 9.8 Å³; O -1.58 e and 10.5 Å³; Al +2.52 e and 3.6 Å³", "elastic_dipole_eV": {"r²SCAN": [21.3, 25.9, 42.2, 1.8, -0.9, -6.5], "HSE06": [20.3, 25.6, 41.9, 2.2, -1.4, -6.4], "PBEsol": [20.1, 24.1, 38.3, 1.4, -1.0, -5.8]}, "relaxation_volume_Å3": {"r²SCAN": 18.9, "HSE06": 18.5, "PBEsol": 18.5}, "relaxation_volume_with_the_Fermi_level_at_the_conduction_band_Å3": {"r²SCAN": 26.9, "HSE06": 26.7, "PBEsol": 26.4}}, "hop": {"largest_moves_between_its_ends": "Al by (0.1, 0.1, 1.4) Å", "barrier_eV": {"r²SCAN": 2.73, "HSE06": 2.65, "PBEsol": 2.87}, "migration_dipole_eV": {"r²SCAN": [9.7, 14.3, 17.3, 1.8, -0.9, -6.5], "HSE06": [10.2, 15.5, 17.9, 2.2, -1.4, -6.4], "PBEsol": [10.4, 14.5, 15.6, 1.4, -1.0, -5.8]}, "migration_volume_Å3": {"r²SCAN": 8.7, "HSE06": 9.1, "PBEsol": 9.0}, "slopes_of_the_barrier": {"meV_per_%_of_biaxial_strain": {"(0 0 1)": {"r²SCAN": -158, "HSE06": -170, "PBEsol": -171}}, "meV_per_%_of_strain_under_uniaxial_stress": {"[1 0 0]": {"r²SCAN": -23, "HSE06": -21, "PBEsol": -31}, "[0 1 0]": {"r²SCAN": -144, "HSE06": -149, "PBEsol": -138}, "[1 1 0]": {"r²SCAN": -1, "HSE06": -9, "PBEsol": -10}}}, "classical_rates_with_an_assumed_prefactor_of_1e13_per_s": {"at_400_°C": {"log10_of_hops_per_s": {"r²SCAN": -7.4, "HSE06": -6.8, "PBEsol": -8.5}, "factor_at_1_GPa_of_pressure": {"r²SCAN": 0.39, "HSE06": 0.38, "PBEsol": 0.38}, "range_of_the_methods_in_decades": 1.7}, "at_1000_°C": {"log10_of_hops_per_s": {"r²SCAN": 2.2, "HSE06": 2.5, "PBEsol": 1.6}, "factor_at_1_GPa_of_pressure": {"r²SCAN": 0.61, "HSE06": 0.6, "PBEsol": 0.6}, "range_of_the_methods_in_decades": 0.9}}}, "agreement_of_the_methods": "Each of the defect's volumes and slopes has 3 methods. Of the 9 that aren't close to zero, they agree on every sign, and their range is a median 7% of the largest size.", "series_in_r²SCAN": {"hydrostatic_pressure": {"volume_change_%": [-1.5, 0.0, 1.5], "pressure_GPa": [3.96, 0.0, -3.71], "lowest_form": {"mean_distance_from_Mn_to_its_6_nearest_O_Å": [2.025, 2.035, 2.045]}, "saddle": {"mean_distance_from_Mn_to_its_2_nearest_O_Å": [1.826, 1.83, 1.834]}, "barrier_eV": [2.938, 2.729, 2.521]}, "biaxial_strain_on_(0 0 1)": {"strain_%": [-2.0, -1.0, 0.0, 1.0, 2.0], "stress_GPa": [-12.97, -6.27, 0.0, 5.85, 11.31], "volume_change_per_unit_strain": 1.53, "lowest_form": {"mean_distance_from_Mn_to_its_6_nearest_O_Å": [2.013, 2.024, 2.035, 2.046, 2.058]}, "saddle": {"mean_distance_from_Mn_to_its_2_nearest_O_Å": [1.833, 1.831, 1.83, 1.831, 1.833]}, "barrier_eV": [3.048, 2.888, 2.729, 2.57, 2.405]}, "uniaxial_stress_along_[1 0 0]_unless_another_is_named": {"strain_%": [-1.0, 0.0, 1.0], "stress_GPa": [-4.31, 0.0, 4.23], "volume_change_per_unit_strain": 0.54, "lowest_form": {"mean_distance_from_Mn_to_its_6_nearest_O_Å": [2.031, 2.035, 2.039]}, "saddle": {"direction": ["[1 1 0]", null, "[0 1 0]"], "mean_distance_from_Mn_to_its_2_nearest_O_Å": [1.829, 1.83, 1.835]}, "barrier_eV": [2.723, 2.729, 2.583]}}, "run_times": ["r²SCAN relaxation and search for lower states of the perfect supercell, in the DFT code (190 atoms): 118 s on 8 vCPUs (AMD EPYC).", "r²SCAN relaxation and search for lower states, in the DFT code (191 atoms): 1,521 s on 8 vCPUs (AMD EPYC).", "r²SCAN relaxations and searches for lower states under strain of the perfect supercell, in the DFT code, 5 runs (190 atoms): 191 to 291 s each on 8 vCPUs (AMD EPYC).", "r²SCAN relaxations and searches for lower states under strain, in the DFT code (191 atoms): 6,309 s on 8 vCPUs (AMD EPYC).", "r²SCAN saddle search and search for lower states, in the DFT code (191 atoms): 2,207 s on 8 vCPUs (AMD EPYC).", "r²SCAN saddle searches and searches for lower states under strain, in the DFT code (191 atoms): 2,816 s on 8 vCPUs (AMD EPYC).", "HSE06 relaxation and search for lower states of the perfect supercell, in the DFT code (190 atoms): 35 s on one H200.", "HSE06 relaxation and search for lower states, in the DFT code (191 atoms): 59 s on one H100.", "HSE06 saddle search and search for lower states, in the DFT code (191 atoms): 59 s on one H100.", "PBEsol relaxation and search for lower states of the perfect supercell, in the DFT code (190 atoms): 55 s on 8 vCPUs (AMD EPYC).", "PBEsol relaxation and search for lower states, in the DFT code (191 atoms): 307 s on 8 vCPUs (AMD EPYC 9755).", "PBEsol saddle search and search for lower states, in the DFT code (191 atoms): 240 s on 8 vCPUs (AMD EPYC 9755)."]}